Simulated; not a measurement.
{"formula": "BaSc(PO4)2", "space_group": "P-3m1", "property": "band gap", "method": {"name": "HSE06, without phonons or spin–orbit coupling", "program": "dft", "known_error": "In our tests HSE06 and r²SCAN disagreed on which magnets are half-metals, as on Co₂MnSi and Co₂FeSi, and we have no test of one spin's gap against measurement."}, "notes": ["HSE06 exaggerates a metal's splitting of the spins, and can make a half-metal of one that really has no such gap, or no moments.", "The calculation keeps the crystal's symmetry, so it could miss a gap that needs orbitals or charges to order, or atoms to pair.", "The remaining notes are on the crystal's structure and ground state.", "r²SCAN can give a metal moments that are too large, or that the real one lacks, and can choose the wrong order."], "caution": "The crystal's structure or ground state is in some doubt; see the notes after the results.", "values": {"band_gap_eV": 0.0, "gap_of_one_spin_eV": 6.58, "sizes_of_the_largest_moments_within_atomic_spheres_μB": {"O": 0.19}}, "structure": {"cell": {"a": 5.283, "c": 7.412}, "sites": [["Ba", "1a", 0, 0, 0], ["Sc", "1b", 0, 0, 0.5], ["P", "2d", "1/3", "2/3", 0.2559], ["O", "2d", "1/3", "2/3", 0.049], ["O", "6i", 0.1752, 0.8248, 0.3234]], "relaxed_in": "r²SCAN", "starting_structure": "a calculated one from the Alexandria database"}, "ground_state": {"method": "r²SCAN", "program": "dft", "energy_above_hull_meV_per_atom": 97, "band_gap_eV": 0.0, "magnetic_order": "ferromagnetic", "kind_of_order_is_decided_in_this_method": false}, "notes_on_the_results": {"notes": ["It is a half-metal in HSE06: the majority spin has a gap of 6.58 eV, with the Fermi level about 0.3 eV above the gap's lower edge.", "In r²SCAN it is a half-metal too.", "The remaining notes are on the crystal's structure and ground state.", "The magnetic order is undecided, since a rougher run with opposed spins, which are slight within the atomic spheres, ended near or below parallel spins and wasn't followed up.", "The ground state's Fermi level lies about 0.2 eV below a gap of about 4.9 eV, with 1 hole between them for every 12 atoms. The crystal's carriers and moments are those of holes in its anions' p bands. A functional without exact exchange spreads such holes too far, and so can a hybrid on the same symmetric structure. A real crystal would probably trap them, on single anions or in bonds between two, and not be a magnetic metal."]}, "run_times": {"this_property": ["HSE06 single point with band energies (12 atoms, 100 k-points, bands at 7 k-points, spin-polarised): 3.4 min on 16 vCPUs (AMD EPYC)."]}}